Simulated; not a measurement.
{"formula": "AgGeO(AsO4)", "space_group": "C2/c", "property": "band gap under pressure", "method": {"name": "r²SCAN, from cells of slightly less and more volume with the shape and atoms relaxed, at 0 K", "program": "dft", "known_error": "In our tests of r²SCAN on nine mostly stiff crystals without moments, the gap's dE/d ln V was on average 1.0 eV from the measured one and its dE/dP 7 meV per GPa, though a soft crystal's error per GPa can be many times that."}, "notes": ["The remaining notes are on the crystal's structure and ground state.", "r²SCAN puts Cu's and Ag's filled d levels too high, so such a compound's gap is typically 0.8 to 1.5 eV too narrow, and can close."], "caution": "Some of these results are doubtful; see the notes after them.", "values": {"gap_slope_with_pressure_meV_per_GPa": 30.1, "gap_slope_with_log_volume_eV": -3.86, "least_direct_gap_slope_with_log_volume_eV": null, "hydrostatic_bulk_modulus_GPa": 128}, "structure": {"cell": {"a": 6.707, "b": 8.81, "c": 6.83, "beta": 113.94}, "sites": [["Ag", "4e", 0, 0.334, 0.25], ["Ge", "4a", 0, 0, 0], ["As", "4e", 0, 0.6884, 0.25], ["O", "4e", 0, 0.0656, 0.25], ["O", "8f", 0.104, 0.2001, 0.6109], ["O", "8f", 0.195, 0.4262, 0.9226]], "relaxed_in": "r²SCAN", "starting_structure": "a calculated one from the Alexandria database"}, "ground_state": {"method": "r²SCAN", "program": "dft", "energy_above_hull_meV_per_atom": 40, "band_gap_eV": 1.08, "magnetic_order": "none"}, "notes_on_the_results": {"notes": ["With 2% less and more volume (steps of 0.02 in ln V), and the shape and atoms relaxed, the pressure changes by +2.69 and −2.44 GPa, which is a bulk modulus of 128 GPa. Each 1% of volume changes a by 0.58%, b by 0.21% and c by 0.31%, and the angles too.", "The r²SCAN gap changes by +76 meV when squeezed and by −78 meV when stretched, so dE/d ln V is −3.86 eV and dE/dP is 30.1 meV per GPa.", "The least direct gap changes by +45 meV when squeezed and by −56 meV when stretched. Those make no single slope. The squeezed side alone gives a dE/d ln V of −2.25 eV and the stretched side −2.78, and neither counts as a result."]}, "run_times": {"this_property": ["r²SCAN relaxation in a fixed cell, 7 runs (16 atoms, 245 k-points): from 7 s (2 steps) to 39 s (6 steps) on 16 vCPUs, summing to 2.1 min.", "r²SCAN single point with band energies, 3 runs (16 atoms, 48 k-points, bands at 52 k-points): 11 to 24 s each on 4 vCPUs, summing to 47 s.", "Together these used 38 vCPU-minutes."]}}